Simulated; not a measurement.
{"formula": "Ag2CuPtO4", "space_group": "P2/m", "property": "refractive index and optical absorption", "method": {"name": "r²SCAN by independent particles, moved to HSE06's gap, without excitons, local fields, phonons or spin–orbit coupling", "program": "dft", "known_error": "We have no test on magnets, and in our tests on 54 other crystals with direct gaps over 1.2 eV, it missed the refractive index measured below the gap by 3% on average."}, "notes": ["The onsets share the error of HSE06's gap. In our tests on nine magnetic oxides of copper, HSE06's gap was always wider than the measured one, by 1.4 eV on average.", "The remaining notes are on the crystal's structure and ground state.", "r²SCAN can choose the wrong magnetic order, or give one to a crystal that really has none."], "caution": "Some of these results are doubtful; see the notes after them.", "values": {"refractive_index_at_long_wavelengths": 2.66, "electronic_permittivity": 7.07, "refractive_index_at_589_nm": 3.03, "refractive_index_at_589_nm_by_polarisation": {"perpendicular to the ab plane": 2.62, "along b": 3.12, "along a": 3.3}, "birefringence_at_long_wavelengths": 0.383, "birefringence_at_589_nm": 0.688, "abbe_number": null, "onset_of_direct_absorption_at_1_per_μm_eV": 2.4, "onset_above_band_gap_eV": 0.57, "onset_of_direct_absorption_at_10_per_μm_eV": 2.53, "direct_absorption_at_589_nm_per_μm": 0, "efficiency_of_an_ideal_solar_cell_0.5_μm_thick_by_direct_absorption_percent": 10.5}, "structure": {"cell": {"a": 6.395, "b": 3, "c": 6.293, "beta": 119.45}, "sites": [["Ag", "1a", 0, 0, 0], ["Ag", "1d", 0.5, 0, 0], ["Cu", "1c", 0, 0, 0.5], ["Pt", "1h", 0.5, 0.5, 0.5], ["O", "2m", 0.3675, 0, 0.2578], ["O", "2n", 0.2085, 0.5, 0.5423]], "relaxed_in": "r²SCAN", "starting_structure": "a calculated one, made by putting other elements into a structure from the Materials Project or the Crystallography Open Database and relaxing it with the learned potential PET-OMat"}, "ground_state": {"method": "r²SCAN", "program": "dft", "energy_above_hull_meV_per_atom": 0, "magnetic_order": "antiferromagnetic"}, "notes_on_the_results": {"notes": ["Every transition is moved up by 1.24 eV, which makes the least direct gap 2.18 eV, as in HSE06. The band gap in HSE06 is 1.82 eV, and without phonons nothing is absorbed between the two.", "The transition across r²SCAN's least direct gap is forbidden or nearly so: its Kane energy 2|p|²/m is under 0.01 eV. No transition at that point up to 3.0 eV higher has a mean Kane energy of 1 eV.", "Some polarisation reaches 1 per μm at 2.39 eV, and at 2.66 eV all of them do, a spread of 0.28 eV. The first polarisation lies along b and the last perpendicular to the ab plane, 90° apart.", "Up to 9 eV, the mean ε₂, smoothed, has peaks of 6.7 at 2.7 eV, 8.0 at 4.2 eV and 7.4 at 6.1 eV.", "The mean index rises by 0.9243 from 656 to 486 nm, for an Abbe number of 2.2, which doesn't count, since the crystal absorbs at or near those wavelengths.", "Sunlight (AM1.5G) offers 19.1 mA/cm² above the band gap of 1.82 eV, of which a film 500 nm thick on a mirror, with no reflection at its front, absorbs 7.6 by direct transitions. With only the radiative loss of a perfect absorber with that gap, a film's efficiency would be 10.5%. With so indirect a gap a real film also absorbs with a phonon's help, as silicon does, and could be far more efficient. That is as uncertain as the absorption near the edge.", "The shift exceeds the gap that it corrects, so the strength of the absorption near the edge is uncertain. Where that absorption is strong, the index is uncertain too, even at long wavelengths. In a magnet one shift for all transitions is crude, and those within an ion's own shell, which colour many such crystals, are missing. If p, d or f levels of Pt form a band edge, spin–orbit coupling mixes them, which can brighten a weak or forbidden transition, though not one that parity forbids, and can shrink the spread between polarisations.", "The remaining notes are on the crystal's structure and ground state.", "Without a U, the gap in r²SCAN of a compound with moments on an open d shell can be several times too narrow."]}, "run_times": {"this_property": ["HSE06 single point with band energies (16 atoms, 32 k-points, bands at 5 k-points, spin-polarised): 50 s on 16 vCPUs (AMD EPYC).", "r²SCAN single point with independent-particle optics, 2 runs (16 atoms, 480 k-points, spin-polarised): 88 s (1 k-point for the optics, 31 empty bands) and 20 min (57 empty bands) on 16 vCPUs (AMD EPYC).", "Together these used 6.0 vCPU-hours."]}}